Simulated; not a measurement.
{"formula": "Ta3Cr3N", "space_group": "Fd-3m", "property": "phonon spectrum", "method": {"name": "harmonic phonons by finite displacements in r²SCAN", "program": "The DFT code for the forces and phonopy 4.13 for the interpolation, with our own scripts for the force constants and sums", "known_error": "In our tests on crystals that r²SCAN makes magnetic metals, the highest optical frequency at Γ, without any longitudinal shift, was typically 4% from the measured one and at worst 19% (12 crystals), but it gave a stable ferromagnet (hcp Co) a large imaginary mode in two programs."}, "notes": ["The force constants are from frozen waves at 3 distinct wavevectors, on a superlattice that is at least 16 Å across.", "The electrons are smeared by 0.15 eV, which weakens any anomaly that comes from the Fermi surface.", "The sums over the modes are given whether or not the crystal survives to each temperature, and leave out anharmonicity, thermal expansion, the electrons' part and the spins' part.", "The forces are those of its calculated ferrimagnetic order at 0 K.", "The k-points can move a metal's low modes far: in our tests a denser mesh raised one by half in one metal, and made a large imaginary one real in another.", "The spectrum is that of this magnetic state, and weak moments that the real metal lacks could hide an instability.", "An instability that the Fermi surface causes between the calculated wavevectors could be missed, as could a weak one to a uniform strain.", "The Debye temperature is that of a Debye spectrum with the same mean frequency, and can lie far from the usual one, which rests on the sound waves.", "The dispersion's lines are in the reciprocal axes of the conventional cell, and run from Γ up to the wave that doubles the primitive cell. A point with * is interpolated, which is least sure for the lowest branches, and can make a real mode imaginary.", "The values leave out spin–orbit coupling.", "The remaining notes are on the crystal's structure and ground state.", "r²SCAN can give a metal moments that are too large, or that the real one lacks, and can choose the wrong order.", "r²SCAN puts the magnetic metals Cr, Fe and Co too low in energy beside many of their compounds, so this crystal's energy above the hull may be too high."], "caution": "Some of these results are doubtful; see the notes after them.", "structure": {"origin_choice": 2, "cell": {"a": 11.407}, "sites": [["Ta", "48f", 0.4321, 0.125, 0.125], ["Cr", "16c", 0, 0, 0], ["Cr", "32e", 0.2042, 0.2042, 0.2042], ["N", "16d", 0.5, 0.5, 0.5]], "relaxed_in": "r²SCAN", "starting_structure": "a calculated one from the Materials Project"}, "values": {"has_imaginary_modes": false, "highest_frequency_cm-1": 597, "optical_frequencies_at_gamma_cm-1": [90, 90, 112, 112, 117, 117, 117, 124, 124, 124, 125, 125, 125, 127, 127, 127, 147, 147, 147, 149, 149, 149, 151, 156, 156, 156, 169, 171, 171, 171, 183, 183, 183, 194, 206, 206, 206, 208, 208, 208, 213, 213, 213, 216, 216, 216, 221, 221, 228, 228, 228, 235, 235, 268, 268, 268, 279, 279, 279, 290, 290, 290, 301, 301, 301, 305, 305, 308, 360, 549, 549, 549, 558, 558, 558, 588, 588, 588, 590, 590, 597], "frequencies_at_zone_boundary_cm-1": {"L": [73, 73, 85, 85, 100, 100, 107, 108, 111, 111, 116, 116, 120, 124, 124, 129, 132, 132, 133, 134, 141, 141, 146, 146, 149, 150, 151, 161, 161, 165, 170, 170, 173, 176, 176, 185, 188, 201, 206, 206, 208, 208, 210, 214, 214, 215, 217, 219, 220, 220, 225, 225, 229, 229, 238, 238, 275, 277, 277, 282, 282, 282, 289, 290, 290, 293, 294, 294, 303, 303, 321, 354, 549, 549, 558, 571, 571, 571, 572, 572, 575, 588, 588, 595], "X": [76, 76, 84, 84, 103, 103, 108, 108, 109, 109, 114, 114, 119, 119, 126, 126, 126, 126, 138, 138, 141, 141, 146, 146, 151, 151, 159, 159, 162, 162, 171, 171, 174, 174, 181, 181, 188, 188, 205, 205, 205, 205, 207, 207, 208, 208, 211, 211, 218, 218, 228, 228, 231, 231, 240, 240, 279, 279, 279, 279, 282, 282, 285, 285, 293, 293, 294, 294, 300, 300, 339, 339, 550, 550, 569, 569, 571, 571, 573, 573, 575, 575, 590, 590]}, "dispersion_cm-1": {"(ζ, 0, 0)": {"ζ = 0": [0, 0, 0, 90, 90, 112, 112, 117, 117, 117, 124, 124, 124, 125, 125, 125, 127, 127, 127, 147, 147, 147, 149, 149, 149, 151, 156, 156, 156, 169, 171, 171, 171, 183, 183, 183, 194, 206, 206, 206, 208, 208, 208, 213, 213, 213, 216, 216, 216, 221, 221, 228, 228, 228, 235, 235, 268, 268, 268, 279, 279, 279, 290, 290, 290, 301, 301, 301, 305, 305, 308, 360, 549, 549, 549, 558, 558, 558, 588, 588, 588, 590, 590, 597], "ζ = 1/2*": [46, 46, 81, 94, 96, 102, 102, 110, 113, 119, 119, 120, 123, 123, 123, 126, 128, 128, 129, 142, 142, 146, 146, 146, 149, 152, 155, 159, 159, 168, 170, 171, 171, 177, 182, 182, 190, 204, 204, 206, 208, 209, 209, 210, 210, 213, 213, 219, 219, 219, 223, 229, 229, 229, 235, 238, 272, 272, 273, 281, 281, 281, 290, 290, 293, 294, 296, 296, 301, 304, 318, 356, 550, 550, 558, 560, 560, 562, 583, 583, 585, 587, 588, 595], "ζ = 1": [76, 76, 84, 84, 103, 103, 108, 108, 109, 109, 114, 114, 119, 119, 126, 126, 126, 126, 138, 138, 141, 141, 146, 146, 151, 151, 159, 159, 162, 162, 171, 171, 174, 174, 181, 181, 188, 188, 205, 205, 205, 205, 207, 207, 208, 208, 211, 211, 218, 218, 228, 228, 231, 231, 240, 240, 279, 279, 279, 279, 282, 282, 285, 285, 293, 293, 294, 294, 300, 300, 339, 339, 550, 550, 569, 569, 571, 571, 573, 573, 575, 575, 590, 590]}, "(ζ, ζ, 0)": {"ζ = 0": [0, 0, 0, 90, 90, 112, 112, 117, 117, 117, 124, 124, 124, 125, 125, 125, 127, 127, 127, 147, 147, 147, 149, 149, 149, 151, 156, 156, 156, 169, 171, 171, 171, 183, 183, 183, 194, 206, 206, 206, 208, 208, 208, 213, 213, 213, 216, 216, 216, 221, 221, 228, 228, 228, 235, 235, 268, 268, 268, 279, 279, 279, 290, 290, 290, 301, 301, 301, 305, 305, 308, 360, 549, 549, 549, 558, 558, 558, 588, 588, 588, 590, 590, 597], "ζ = 1/2*": [61, 68, 94, 95, 96, 96, 102, 108, 110, 112, 116, 116, 120, 121, 127, 128, 129, 131, 132, 137, 140, 143, 146, 149, 150, 151, 151, 162, 162, 163, 169, 170, 172, 177, 179, 182, 187, 202, 202, 205, 205, 209, 209, 212, 213, 213, 214, 217, 220, 221, 226, 227, 228, 230, 235, 240, 275, 276, 277, 282, 282, 282, 287, 289, 291, 292, 294, 297, 302, 302, 323, 352, 549, 552, 561, 561, 562, 572, 572, 582, 584, 584, 587, 593], "ζ = 1": [76, 76, 84, 84, 103, 103, 108, 108, 109, 109, 114, 114, 119, 119, 126, 126, 126, 126, 138, 138, 141, 141, 146, 146, 151, 151, 159, 159, 162, 162, 171, 171, 174, 174, 181, 181, 188, 188, 205, 205, 205, 205, 207, 207, 208, 208, 211, 211, 218, 218, 228, 228, 231, 231, 240, 240, 279, 279, 279, 279, 282, 282, 285, 285, 293, 293, 294, 294, 300, 300, 339, 339, 550, 550, 569, 569, 571, 571, 573, 573, 575, 575, 590, 590]}, "(ζ, ζ, ζ)": {"ζ = 0": [0, 0, 0, 90, 90, 112, 112, 117, 117, 117, 124, 124, 124, 125, 125, 125, 127, 127, 127, 147, 147, 147, 149, 149, 149, 151, 156, 156, 156, 169, 171, 171, 171, 183, 183, 183, 194, 206, 206, 206, 208, 208, 208, 213, 213, 213, 216, 216, 216, 221, 221, 228, 228, 228, 235, 235, 268, 268, 268, 279, 279, 279, 290, 290, 290, 301, 301, 301, 305, 305, 308, 360, 549, 549, 549, 558, 558, 558, 588, 588, 588, 590, 590, 597], "ζ = 1/4*": [43, 43, 69, 93, 93, 107, 107, 111, 114, 114, 118, 118, 122, 125, 125, 128, 129, 129, 130, 143, 144, 144, 146, 146, 148, 152, 155, 160, 160, 166, 170, 170, 171, 180, 180, 184, 191, 203, 205, 205, 209, 209, 211, 212, 212, 214, 215, 218, 218, 223, 225, 225, 227, 227, 237, 237, 271, 272, 272, 281, 281, 281, 290, 290, 291, 294, 298, 298, 304, 304, 315, 358, 549, 549, 557, 558, 561, 561, 583, 583, 586, 589, 589, 596], "ζ = 1/2": [73, 73, 85, 85, 100, 100, 107, 108, 111, 111, 116, 116, 120, 124, 124, 129, 132, 132, 133, 134, 141, 141, 146, 146, 149, 150, 151, 161, 161, 165, 170, 170, 173, 176, 176, 185, 188, 201, 206, 206, 208, 208, 210, 214, 214, 215, 217, 219, 220, 220, 225, 225, 229, 229, 238, 238, 275, 277, 277, 282, 282, 282, 289, 290, 290, 293, 294, 294, 303, 303, 321, 354, 549, 549, 558, 571, 571, 571, 572, 572, 575, 588, 588, 595]}}, "density_of_states": {"bin_width_cm-1": 40, "percent_of_modes": [0, 2, 12, 18, 11, 22, 4, 13, 2, 0, 0, 0, 0, 3, 11]}, "mean_frequency_cm-1": 246, "mean_frequency_by_element_cm-1": {"Ta": 144, "Cr": 242, "N": 561}, "debye_temperature_of_the_mean_frequency_K": 471, "widest_gap_cm-1": 189, "branch_groups": [{"branches": 56, "range_cm-1": [0, 241], "kinetic_energy_percent": {"Ta": 63, "Cr": 36}}, {"branches": 16, "range_cm-1": [268, 360], "kinetic_energy_percent": {"Cr": 97}}, {"branches": 12, "range_cm-1": [549, 597], "kinetic_energy_percent": {"N": 98}}], "zero_point_energy_meV_per_atom": 45.7, "vibrational_free_energy_meV_per_atom": {"50 K": 45, "100 K": 43, "200 K": 30, "298 K": 7, "600 K": -103, "1000 K": -308}, "vibrational_entropy_J_per_K_mol_atoms": {"50 K": 1.6, "100 K": 7.2, "200 K": 18.2, "298 K": 26.4, "600 K": 42.5, "1000 K": 55.0}, "isochoric_heat_capacity_J_per_K_mol_atoms": {"50 K": 4.4, "100 K": 12.1, "200 K": 19.1, "298 K": 21.7, "600 K": 24.0, "1000 K": 24.6}, "isochoric_specific_heat_at_298_K_J_per_g_K": 0.213, "mean_on_site_force_constant_N_per_m": {"Ta": 254, "Cr": 188, "N": 264}, "rms_displacement_along_one_axis_at_298_K_Å": {"Ta": 0.053, "Cr": 0.059, "N": 0.058}, "rms_displacement_along_one_axis_at_0_K_Å": {"Ta": 0.027, "Cr": 0.038, "N": 0.048}}, "ground_state": {"method": "r²SCAN", "program": "dft", "energy_above_hull_meV_per_atom": 40, "magnetic_order": "ferrimagnetic"}, "notes_on_the_results": {"notes": ["Those differ slightly, which adds to the error of any difference between the runs, and can by itself fail a check.", "The zone's boundary is listed only where a wave doubles the cell. The softest mode there has 91% of its kinetic energy on Ta, and moves the atoms mostly across the wavevector. Ta moves furthest."]}, "run_times": {"this_property": ["r²SCAN single point, 9 runs (28 atoms, 6×6×6 k-mesh, spin-polarised): 38 s to 11 min each on 16 vCPUs (Intel Xeon), summing to 64 min.", "r²SCAN single point, 17 runs (56 atoms, 108 k-points, spin-polarised): 58 to 98 min each on 16 vCPUs (Intel Xeon), summing to 21 h.", "phonopy, phonon spectrum and thermal properties from given force constants (28 atoms): 2 s on 4 vCPUs (AMD EPYC).", "phonopy, phonon density of states from given force constants (28 atoms): 2 s on 4 vCPUs (AMD EPYC).", "phonopy, phonon dispersion from given force constants (28 atoms): 2 s on 4 vCPUs (AMD EPYC).", "Together these used 350 vCPU-hours."]}}